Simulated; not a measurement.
{"series": "added Cl (3/2 for each (1×1) cell), on bare fcc (100) faces of the class: metal", "what_changes": "the material, and with it the slab's cell and thickness", "about": "These values are gathered from the members' own records, and the series may have further members that aren't given here. A pair of members is compared in the methods that have both. The methods disagree on it if two put it in opposite orders, each by more than any stated margin, and it's otherwise too close to tell if one is within that margin. Signs are counted likewise. A percentage is null where the mean size is within the margin. Agreement between methods doesn't show that they're right.", "quantities": [{"quantity": "the mean energy of 1/2 Cl₂(g) → Cl(surface), in eV", "methods_and_checks": ["r²SCAN+rVV10, on the lowest structures that a search on learned potentials and DFT's relaxations found. A mean or a change counts from the starting surface. RPBE and rev-vdW-DF2 are single points on the r²SCAN+rVV10 structures and lattice, and of those only rev-vdW-DF2 has dispersion. The cell keeps the untreated lattice, so a modified layer can be strained. Energies have no zero-point, thermal or spin–orbit terms, and none is a barrier. Against measurements, r²SCAN+rVV10 overbound atoms on metals by a mean 12% of their bonds (28% for halogens), where RPBE erred by 5%, and its shifts of levels were off by 38%. Both missed our marks."], "members": [{"member": "bare Ag(100), at 18.1 per nm²", "note": "Back bonds broken in the cell: 80. Added atoms that lie beneath a neighbour: 16. Atoms other than H, N, O, S and halogens that lie over 1.2 Å from the starting places that they best match: 16 Ag (up to 4.5 Å; 16 lifted by over 1.5 Å, and at most 4.4). With so many moved, another matching of the atoms could give far fewer broken and new bonds. The added atoms have parted a group of 8 of its own atoms from the rest, so which atom came from where is unsure.", "r²SCAN+rVV10": -1.51, "RPBE": -0.98, "rev-vdW-DF2": -1.24}, {"member": "bare Al(100), at 18.9 per nm²", "note": "Back bonds broken in the cell: 52. Added atoms that lie beneath a neighbour: 7. Atoms other than H, N, O, S and halogens that lie over 1.2 Å from the starting places that they best match: 9 Al (up to 6.9 Å; 6 lifted by over 1.5 Å, and at most 6.7). With so many moved, another matching of the atoms could give far fewer broken and new bonds. New bonds among the surface's own atoms: 2 Al–Al.", "r²SCAN+rVV10": -2.38, "RPBE": -1.94, "rev-vdW-DF2": -2.21}, {"member": "bare Au(100), at 17.8 per nm²", "note": "Back bonds broken in the cell: 54. Added atoms that lie beneath a neighbour: 7. Atoms other than H, N, O, S and halogens that lie over 1.2 Å from the starting places that they best match: 9 Au (up to 5.5 Å; 7 lifted by over 1.5 Å, and at most 5.1). With so many moved, another matching of the atoms could give far fewer broken and new bonds. New bonds among the surface's own atoms: 1 Au–Au.", "r²SCAN+rVV10": -0.84, "RPBE": -0.41, "rev-vdW-DF2": -0.7}, {"member": "bare Ir(100), at 20.4 per nm²", "note": "Back bonds broken in the cell: 32. Added atoms that lie beneath a neighbour: 12. Atoms other than H, N, O, S and halogens that lie over 1.2 Å from the starting places that they best match: 4 Ir (up to 4.2 Å; 4 lifted by over 1.5 Å, and at most 3.5). Its own record lists a doubt.", "r²SCAN+rVV10": -1.22, "RPBE": -0.63, "rev-vdW-DF2": -1.06}, {"member": "bare Pd(100), at 19.8 per nm²", "note": "Back bonds broken in the cell: 55. Added atoms that lie beneath a neighbour: 10. Atoms other than H, N, O, S and halogens that lie over 1.2 Å from the starting places that they best match: 9 Pd (up to 5.9 Å; 8 lifted by over 1.5 Å, and at most 4.4). With so many moved, another matching of the atoms could give far fewer broken and new bonds. New bonds among the surface's own atoms: 3 Pd–Pd. Its own record lists a doubt.", "r²SCAN+rVV10": -1.3, "RPBE": -0.72, "rev-vdW-DF2": -1.1}, {"member": "bare Rh(100), at 20.9 per nm²", "note": "Back bonds broken in the cell: 37. Added atoms that lie beneath a neighbour: 10. Atoms other than H, N, O, S and halogens that lie over 1.2 Å from the starting places that they best match: 6 Rh (up to 6.2 Å; 5 lifted by over 1.5 Å, and at most 4.7). Its own record lists a doubt.", "r²SCAN+rVV10": -1.42, "RPBE": -0.73, "rev-vdW-DF2": -1.2}], "agreement": {"margin": 0.03, "all methods": {"on_each_member's_sign": {"agree": 6, "disagree": 0}, "on_each_pair's_order": {"agree": 14, "disagree": 0, "too_close_to_tell": 1}}, "RPBE against r²SCAN+rVV10": {"on_each_member's_sign": {"agree": 6, "disagree": 0}, "on_each_pair's_order": {"agree": 14, "disagree": 0, "too_close_to_tell": 1}, "mean_difference": 0.543, "mean_absolute_difference_as_percent_of_the_mean_size": 37.6, "mean_absolute_difference_in_changes_between_members_as_percent_of_their_mean_size": 20.7}, "rev-vdW-DF2 against r²SCAN+rVV10": {"on_each_member's_sign": {"agree": 6, "disagree": 0}, "on_each_pair's_order": {"agree": 15, "disagree": 0}, "mean_difference": 0.193, "mean_absolute_difference_as_percent_of_the_mean_size": 13.4, "mean_absolute_difference_in_changes_between_members_as_percent_of_their_mean_size": 9.9}}}, {"quantity": "the change of the work function, in eV", "methods_and_checks": ["r²SCAN+rVV10, on the lowest structures that a search on learned potentials and DFT's relaxations found. A mean or a change counts from the starting surface. RPBE and rev-vdW-DF2 are single points on the r²SCAN+rVV10 structures and lattice, and of those only rev-vdW-DF2 has dispersion. The cell keeps the untreated lattice, so a modified layer can be strained. Energies have no zero-point, thermal or spin–orbit terms, and none is a barrier. Against measurements, r²SCAN+rVV10 overbound atoms on metals by a mean 12% of their bonds (28% for halogens), where RPBE erred by 5%, and its shifts of levels were off by 38%. Both missed our marks. A rebuilt layer's shift of levels depends on the structure that its search ended in, which all the methods share. In 76 such layers a second search moved it by a mean 22% (0.24 eV) in r²SCAN+rVV10, and by up to 2 eV, with a change of sign. It moved 78 plain overlayers' shifts by a mean 4%, and seven of those by 0.05 to 0.5 eV."], "members": [{"member": "bare Ag(100), at 18.1 per nm²", "r²SCAN+rVV10": 2.25, "RPBE": 2.07, "rev-vdW-DF2": 1.9}, {"member": "bare Al(100), at 18.9 per nm²", "r²SCAN+rVV10": 0.63, "RPBE": 0.68, "rev-vdW-DF2": 0.7}, {"member": "bare Au(100), at 17.8 per nm²", "RPBE": 1.45, "rev-vdW-DF2": 1.27}, {"member": "bare Ir(100), at 20.4 per nm²", "note": "Its own record lists a doubt.", "r²SCAN+rVV10": 1.63, "RPBE": 1.6, "rev-vdW-DF2": 1.44}, {"member": "bare Pd(100), at 19.8 per nm²", "note": "Its own record lists a doubt.", "r²SCAN+rVV10": 0.96, "RPBE": 0.92, "rev-vdW-DF2": 0.72}, {"member": "bare Rh(100), at 20.9 per nm²", "note": "Its own record lists a doubt.", "r²SCAN+rVV10": 1.41, "RPBE": 1.34, "rev-vdW-DF2": 1.15}]}]}